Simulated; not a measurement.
{"formula": "In4SeS3", "space_group": "Pmn2_1", "property": "spin–orbit splittings at the band edges", "method": {"name": "r²SCAN with spin–orbit coupling", "program": "dft", "known_error": "In our tests on 11 semiconductors with no atom heavier than tellurium, r²SCAN's split-off energies were typically 5% under the measured ones (in Carrier and Wei, arXiv:cond-mat/0403409), while its gaps are usually too narrow, and its spin splittings have had only one test against measurement (Sakano et al., arXiv:1205.3005)."}, "notes": ["The bands, and so the gap, were made self-consistent with spin–orbit coupling, with no atom moved.", "Coordinates of k are in the reciprocal axes of the conventional cell."], "caution": "The crystal's structure or ground state is in some doubt; see the notes after the results.", "values": {"r²SCAN_gap_without_the_coupling_eV": 1.11, "r²SCAN_gap_with_the_coupling_eV": 1.11, "valence_top_at": "near k = (0, 0.03, 0)", "conduction_bottom_at": "zone-boundary point k = (0, 0.5, 0)", "valence_spin_splitting_meV": 4, "valence_spin_splitting_coefficient_α_eV_Å": 0.09, "conduction_spin_splitting_meV": 0, "conduction_spin_splitting_coefficient_α_eV_Å": "under 0.05"}, "structure": {"cell": {"a": 7.869, "b": 9.599, "c": 6.394}, "sites": [["In", "2a", 0, 0.1213, 0], ["In", "2a", 0, 0.8678, 0.4901], ["In", "4b", 0.2257, 0.3443, 0.4647], ["Se", "2a", 0, 0.8606, 0.8985], ["S", "2a", 0, 0.1163, 0.3907], ["S", "4b", 0.2444, 0.2649, 0.8923]], "relaxed_in": "r²SCAN+rVV10", "starting_structure": "a calculated one from the Alexandria database"}, "ground_state": {"method": "r²SCAN+rVV10", "program": "dft", "energy_above_hull_meV_per_atom": 143, "magnetic_order": "none"}, "notes_on_the_results": {"notes": ["Without the coupling, neither edge is a threefold level that lies clear of the other bands, so no split-off energy is given.", "Spins at the valence edge: the band's two branches lie 3.6 meV apart. The edge lies 0.020 Å⁻¹ from Γ, where time reversal makes them meet, and 1.1 meV higher than the band there. Near Γ they part by 2αk, with a linear coefficient α of 0.09 eV Å along [0 1 0] and next to nothing across it. The spins mix Rashba's pattern with Dresselhaus's. Their component along any one axis makes up at most 90% of their squared length, with each direction of k weighted by its splitting squared.", "Spins at the conduction edge: the band's two branches lie within 1 meV of each other. Near the zone-boundary point k = (0, 0.5, 0) they have no splitting that is linear in k, or one with a coefficient under 0.05 eV Å.", "The remaining notes are on the crystal's structure and ground state.", "At its size, the gap in r²SCAN+rVV10 is typically 20 to 40% too narrow, by our tests, and can be under half the real one."]}, "run_times": {"this_property": ["r²SCAN single point, 2 runs (16 atoms): 8 s (24 k-points) and 19 s (80 k-points) on 4 vCPUs (AMD EPYC).", "r²SCAN single point with band energies (16 atoms, 24 k-points, bands at 57 k-points): 23 s on 16 vCPUs (AMD EPYC).", "r²SCAN single point with band energies (16 atoms, 24 k-points, bands at 20 k-points): 22 s on 4 vCPUs (AMD EPYC).", "r²SCAN+SOC single point with band energies (16 atoms, 24 k-points, with a search for the band edges): 16 min on 16 vCPUs (Intel Xeon).", "Together these used 4.4 vCPU-hours."]}}